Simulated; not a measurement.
{"formula": "Ca8Mg2Al", "space_group": "Imm2", "property": "Bader charges", "method": {"name": "r²SCAN, with Bader's analysis of the density", "program": "our DFT code", "known_error": "In our tests on over 100 crystals, our DFT code's and VASP's mean charges of an element differed by 0.01 e in the median, and by about 0.3 e at most, in perchlorates, where our DFT code's match a calculation with all the electrons."}, "notes": ["Sites are numbered by element in the order of the structure's list, and are given only where an element's atoms differ by 0.05 e or more.", "A Bader charge is not an oxidation state: in a salt it's usually smaller, and in an alloy it also counts how the atoms share the space.", "Our own script averages the atoms' charges, and gives any maximum of the density on a bond between two like atoms of a non-metal or metalloid to those atoms.", "Electrons between the atoms, as in an electride, count as an atom's unless the density has a maximum there."], "structure": {"cell": {"a": 5.436, "b": 17.894, "c": 8.067}, "sites": [["Ca", "2a", 0, 0, 0], ["Ca", "2b", 0, 0.5, 0.164], ["Ca", "4d", 0, 0.1515, 0.6124], ["Ca", "4d", 0, 0.2111, 0.0913], ["Ca", "4d", 0, 0.3965, 0.7925], ["Mg", "4d", 0, 0.3438, 0.3845], ["Al", "2a", 0, 0, 0.3989]], "relaxed_in": "r²SCAN", "starting_structure": "a calculated one from the Alexandria database"}, "values": {"mean_charges_e": {"Ca": 1.12, "Mg": -2.93, "Al": -3.13}, "charges_of_unlike_sites_e": {"Ca1": 1.18, "Ca2": 1.15, "Ca3": 1.16, "Ca4": 1.04, "Ca5": 1.14}, "mean_basin_volumes_Å3": {"Ca": 21.1, "Mg": 77.1, "Al": 69.0}}, "ground_state": {"method": "r²SCAN", "program": "our DFT code", "energy_above_hull_meV_per_atom": 50, "magnetic_order": "none"}, "run_times": {"this_property": ["Our DFT code, r²SCAN single point with Bader charges (11 atoms, 240 k-points): 16 s on 16 vCPUs (AMD EPYC)."]}}